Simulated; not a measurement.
{"film": "amorphous SiOₓ with x = 1.5", "guest": "Ti", "charge": "+1", "method": "Plane-wave PAW DFT in our DFT code, at Γ, in fixed periodic cells with one added atom of the guest. Many starts were proposed by a learned potential, and r²SCAN found every structure here, with a cutoff of 330 eV, coarse grids and a held total spin. Energies are single points at those structures, with a free spin and the program's search for lower electronic states, in r²SCAN, r²SCAN+rVV10 and PBEsol at 570 eV, and in HSE06 and DD-PBE0 at 510 eV. (The cutoffs are smooth, and the program's warnings quote their upper ends, 10% higher.) Another method may prefer another site, spin or path than r²SCAN's. DD-PBE0 is PBE0 with 1/ε∞ of exact exchange, here 0.39. A full shell with a wide gap was tested for a magnetic state only in r²SCAN. There is no spin–orbit coupling, and no thermal or zero-point term. A cell's highest filled and lowest empty Kohn–Sham levels are given where they lie at the guest, shifted for its images, which can put them outside the gap.", "cells": "The film is modelled by 5 periodic cells, with no surface, which were chosen from 12 for a low energy and a wide gap. Each was built from chosen groups, with no dangling bond, by Wooten, Winer and Weaire's bond switching on our own rough springs, at a chosen 2.2 g/cm³, so its chemistry is assumed, and a deposited film has more defects. The learned potential PET-MAD-S 1.6 then relaxed each, with or without a brief anneal, and kept whichever of 60 or more local disturbances lowered it, and r²SCAN+rVV10 relaxed it to zero stress. This record uses 2 of them.", "check_against_measurements": "This film and charge haven't been checked. In the method's main check, which it missed, singly charged ions' barriers in SiO₂ and As₂Se₃ were about a quarter too low. Six looser comparisons were from 56% too low to 31% too high, and four disputed or doubtful measurements were missed by factors of 2 to 9.", "known_errors": "Cells' barriers scatter by a median 21% of their mean. A missed chain leaves a barrier too high, and a missed site too low. Searched twice as hard from another seed, 11 barriers under 2.8 eV moved by a mean of 7% (37% at worst). Higher ones are usually too high: 11 moved by a mean of 12% (39% at worst), mostly downwards. The RPA, at r²SCAN's structures, differed from 113 full shells' barriers by a mean of 4%, and VASP's r²SCAN from 14 barriers by 1%. In cells four times as large, 9 barriers at charge +1 moved by a mean of 1.4%, and 3 other saddles weren't found again. Real films have rarer and deeper traps, and other defects, than a few small cells do.", "film_alone": {"atoms_in_a_cell": {"Si": 44, "O": 66}, "density_g_per_cm3": 2.22, "r²SCAN_permittivity_at_Γ_as_a_median_of_three_cells": {"static": 4.45, "optical": 2.58}, "gap_at_Γ_eV": {"r²SCAN": 3.25, "r²SCAN+rVV10": 3.2, "PBEsol": 2.83, "HSE06": 4.02, "DD-PBE0": 5.84}}, "definitions": "A cell's barrier is the highest top on the lowest chain of hops found that takes the guest from its lowest site to a site at least 10 Å away, and counts from the lowest site. The search, in r²SCAN, pulled the guest from the low sites in many directions, ran elastic bands between some of them, converged the saddles that mattered, and relaxed to both sides of each. The other methods were run only at the first site and r²SCAN's one or two highest tops, so they can miss their own highest. It's that atom's own barrier, with no field and no other defect. The charge is the whole cell's, and the barrier has no correction for its images. The film's strain energy is that of its atoms as they stand, with the guest taken away, over the untouched film. Its lasting change compares the last site with the first, each emptied and relaxed. Two of the film's atoms count as bonded up to 0.33 Å over their covalent radii's sum, unless both are Si, Ge, B or P and they share two or more N, O or C neighbours. A bond is listed as broken or made only if their distance also changes by over 0.5 Å, and a metal's contacts with metals, Si or Ge aren't listed.", "this_charge's_mean_energy_over_the_stablest_at_mid-gap_eV": {"r²SCAN": 0.0, "HSE06": 0.0}, "mean_barrier_eV": {"r²SCAN": 1.47, "r²SCAN+rVV10": 1.47, "PBEsol": 1.8, "HSE06": 1.42, "DD-PBE0": 1.32}, "methods_spread_percent_of_r²SCAN's": 33, "methods_agree_on_the_cells'_order": true, "rates": {"about": "log₁₀ of the rate a second of such a move, from each method's mean barrier, with an assumed prefactor of 10¹³ a second, no field, and the film and the charge unchanged. An error of 0.2 eV is 1.5 powers of ten at 400 °C.", "100 °C": {"r²SCAN": -6.9, "r²SCAN+rVV10": -6.9, "PBEsol": -11.3, "HSE06": -6.2, "DD-PBE0": -4.8, "r²SCAN's_slowest_and_fastest_cells": [-9.6, -4.2]}, "400 °C": {"r²SCAN": 2.0, "r²SCAN+rVV10": 2.0, "PBEsol": -0.5, "HSE06": 2.4, "DD-PBE0": 3.1, "r²SCAN's_slowest_and_fastest_cells": [0.5, 3.5]}}, "by_cell": {"cell 1": {"search": "237 pulls and 12 bands met 118 sites and 13 converged saddles, in 8,770 force calls, of which the last 3,864 gained little or nothing.", "barrier_eV": {"r²SCAN": 1.27, "r²SCAN+rVV10": 1.29, "PBEsol": 1.63, "HSE06": 1.16, "DD-PBE0": 1.09}, "r²SCAN": {"lowest_site": {"film's_bonds_changed": {"broken": {"Si–Si": 1, "Si–O": 1}, "made": {"Si–O": 1, "Si–Si": 1}}, "neighbours_Å": "O 2.12, O 2.21, O 2.28, O 2.30, O 2.57", "cell's_moment_μB": 3.0, "guest's_Hirshfeld_moment_μB": 1.97, "highest_filled_level": {"over_the_film's_valence_edge_eV": 1.05, "share_on_the_guest": 0.7}, "lowest_empty_level": {"over_the_film's_valence_edge_eV": 2.25, "share_on_the_guest": 0.66}, "film's_strain_energy_eV": 0.13, "atoms_within_3.6_Å_of_the_guest_xyz": "O -0.51 1.70 1.16; O 1.65 -1.37 -0.53; O -0.84 -1.45 1.54; O -1.78 -0.75 -1.25; O 1.59 1.70 -1.08; Si 1.30 -1.22 -2.20; Si 0.41 -1.02 2.61; Si 0.53 1.28 2.49; Si -1.03 -1.46 -2.59; Si 2.72 -1.60 0.77; O 1.75 -1.81 2.08; Si -1.43 2.98 0.55; Si 2.19 0.95 -2.45"}, "highest_top": {"distance_from_the_lowest_site_Å": 10.2, "film's_bonds_changed_since_then": "none", "neighbours_Å": "O 2.19, O 2.21, O 2.74", "cell's_moment_μB": 3.0, "guest's_Hirshfeld_moment_μB": 2.49, "highest_filled_level": {"over_the_film's_valence_edge_eV": 1.37, "share_on_the_guest": 0.87}, "lowest_empty_level": {"over_the_film's_valence_edge_eV": 2.64, "share_on_the_guest": 0.43}, "film's_strain_energy_eV": -0.23, "atoms_within_3.6_Å_of_the_guest_xyz": "O 0.25 1.30 1.74; O -2.17 -0.07 -0.42; O 1.39 -0.87 2.19; Si -0.58 2.67 1.20; O 1.59 2.19 -1.28; Si 1.26 0.62 2.86; O -2.13 2.20 0.95; Si -2.85 1.45 -0.30; Si -2.69 -1.54 -0.99; O -2.05 -2.58 0.09; Si 0.52 3.31 -0.75; O 3.36 0.50 -0.61"}, "hops": [{"top_eV": 0.7, "top_is": "the highest point of a pull or a band, as no saddle converged", "neighbours_at_the_top_Å": "O 2.19, O 2.29, O 2.41, O 2.52", "next_site_eV": 0.36, "neighbours_there_Å": "O 2.16, O 2.20, O 2.33, O 2.38", "guest_moves_Å": 3.5, "film's_largest_move_Å": 0.3, "lesser_sites_passed": 2}, {"top_eV": 1.09, "neighbours_at_the_top_Å": "O 2.06, O 2.07, O 2.24, Si 3.03", "next_site_eV": 0.78, "neighbours_there_Å": "O 2.10, O 2.21, O 2.31, Si 2.53, O 2.58", "guest_moves_Å": 2.9, "film's_largest_move_Å": 0.4, "lesser_sites_passed": 1}, {"top_eV": 1.18, "neighbours_at_the_top_Å": "O 2.11, O 2.31, O 2.38, O 2.39, Si 2.58, O 2.73", "next_site_eV": 0.23, "neighbours_there_Å": "O 2.14, O 2.18, O 2.30, O 2.43", "guest_moves_Å": 1.9, "film's_largest_move_Å": 0.3}, {"top_eV": 0.87, "neighbours_at_the_top_Å": "O 2.13, O 2.20, O 2.50, Si 2.53, O 2.54", "next_site_eV": 0.52, "neighbours_there_Å": "O 2.13, O 2.29, O 2.32, O 2.35, O 2.68", "guest_moves_Å": 2.0, "film's_largest_move_Å": 0.2}, {"top_eV": 0.88, "top_is": "the highest point of a pull or a band, as no saddle converged", "neighbours_at_the_top_Å": "O 2.12, O 2.27, O 2.34", "next_site_eV": 0.6, "neighbours_there_Å": "O 2.24, O 2.27, O 2.35, O 2.40, O 2.45", "guest_moves_Å": 1.5, "film's_largest_move_Å": 0.2, "lesser_sites_passed": 1}, {"top_eV": 1.27, "neighbours_at_the_top_Å": "O 2.19, O 2.21, O 2.74", "next_site_eV": 1.04, "neighbours_there_Å": "O 2.23, O 2.29, O 2.31", "guest_moves_Å": 2.1, "film's_largest_move_Å": 0.5}], "film's_bonds_changed_at_the_end": "none", "lasting_change_in_the_film_eV": 0.0}}, "cell 2": {"search": "10 paths that a learned potential proposed, 181 pulls (8 of them drawing together atoms of the film that had lost a bond) and 13 bands met 143 sites and 36 converged saddles, in 10,736 force calls, of which the last 4,344 gained little or nothing.", "barrier_eV": {"r²SCAN": 1.67, "r²SCAN+rVV10": 1.66, "PBEsol": 1.97, "HSE06": 1.68, "DD-PBE0": 1.55}, "r²SCAN": {"lowest_site": {"film's_bonds_changed": {"broken": {"Si–O": 1}}, "neighbours_Å": "O 1.77, O 2.10, O 2.21, O 2.53, Si 2.66", "cell's_moment_μB": 1.0, "guest's_Hirshfeld_moment_μB": 0.91, "lowest_empty_level": {"over_the_film's_valence_edge_eV": 0.89, "share_on_the_guest": 0.76}, "film's_strain_energy_eV": 5.42, "atoms_within_3.6_Å_of_the_guest_xyz": "O 1.35 0.00 1.15; O 0.78 -0.73 -1.81; O -2.01 -0.58 -0.72; O 1.45 1.61 -1.31; Si -0.91 -1.97 1.54; Si -1.68 -2.28 -0.54; Si 0.42 -2.41 -1.69; Si 1.45 0.60 -2.60; O -2.41 1.84 -0.21; Si -3.14 0.42 0.01; Si 1.96 0.28 2.65; Si 1.44 3.14 -0.68; O 1.54 -3.11 -0.73; O 1.74 2.98 0.89"}, "highest_top": {"distance_from_the_lowest_site_Å": 2.8, "film's_bonds_changed_since_then": {"made": {"Si–O": 1}}, "neighbours_Å": "O 2.19, O 2.23, O 2.31, O 2.35", "cell's_moment_μB": 3.0, "guest's_Hirshfeld_moment_μB": 2.08, "lowest_empty_level": {"over_the_film's_valence_edge_eV": 1.62, "share_on_the_guest": 0.46}, "film's_strain_energy_eV": 2.28, "atoms_within_3.6_Å_of_the_guest_xyz": "O -1.74 -0.53 -1.21; O 2.19 0.25 -0.32; O 0.54 1.13 -1.94; O -0.04 2.01 1.23; Si 2.14 0.73 -1.89; O 1.21 -2.66 0.36; O 2.05 0.80 2.16; Si 2.95 -0.11 1.14; Si -0.73 2.20 -2.27; O -1.04 -2.04 2.46; Si -2.48 -2.03 -1.15; Si -1.01 3.21 0.54; Si 1.28 2.21 2.26; Si -2.52 0.68 -2.21; O -0.60 3.26 -1.04; O -2.61 -2.37 0.41"}, "hops": [{"top_eV": 1.55, "neighbours_at_the_top_Å": "O 1.96, O 2.30, O 2.38, O 2.72, O 2.75, O 2.83", "next_site_eV": 1.38, "neighbours_there_Å": "O 1.96, O 2.22, O 2.28, O 2.37, O 2.75", "guest_moves_Å": 2.2, "film's_largest_move_Å": 0.8, "lesser_sites_passed": 2}, {"top_eV": 1.67, "neighbours_at_the_top_Å": "O 2.19, O 2.23, O 2.31, O 2.35", "next_site_eV": 0.88, "neighbours_there_Å": "O 2.11, O 2.26, O 2.36, O 2.36", "guest_moves_Å": 0.9, "film's_largest_move_Å": 1.1}, {"top_eV": 1.28, "neighbours_at_the_top_Å": "O 2.09, O 2.21", "next_site_eV": 0.69, "neighbours_there_Å": "O 2.21, O 2.26, O 2.28, O 2.55", "guest_moves_Å": 2.9, "film's_largest_move_Å": 0.3}, {"top_eV": 1.35, "neighbours_at_the_top_Å": "O 2.25, O 2.28, O 2.62, O 2.73, O 2.75", "next_site_eV": 1.01, "neighbours_there_Å": "O 2.15, O 2.16, O 2.19, O 2.45", "guest_moves_Å": 4.5, "film's_largest_move_Å": 0.4, "lesser_sites_passed": 1}, {"top_eV": 1.57, "neighbours_at_the_top_Å": "O 2.07, O 2.17, O 2.59", "next_site_eV": 1.21, "neighbours_there_Å": "O 2.07, O 2.11, O 2.26, O 2.29, O 2.33, Si 2.50", "guest_moves_Å": 3.9, "film's_largest_move_Å": 0.6, "lesser_sites_passed": 3}, {"top_eV": 1.44, "neighbours_at_the_top_Å": "O 2.15, O 2.21, O 2.46, O 2.49, O 2.75", "next_site_eV": 1.06, "neighbours_there_Å": "O 2.14, O 2.17, O 2.21, O 2.42", "guest_moves_Å": 2.3, "film's_largest_move_Å": 0.4, "lesser_sites_passed": 1}], "film's_bonds_changed_at_the_end": {"made": {"Si–O": 1}}, "lasting_change_in_the_film_eV": 0.0}}}, "doubts": ["Some of these results are doubtful; see the notes after them."], "notes_on_the_results": {"doubts": ["At the lowest site in cell 1, in r²SCAN, r²SCAN+rVV10, PBEsol, HSE06 and DD-PBE0, much of the spin lies in the film, away from the guest.", "At the highest top in cell 2, in HSE06, an electron lies in the film, away from the guest.", "At the highest top in cell 2, in r²SCAN+rVV10 and DD-PBE0, much of the spin lies in the film, away from the guest.", "At the highest top in cell 2, the state in r²SCAN, r²SCAN+rVV10, PBEsol, HSE06 and DD-PBE0 has a moment of about 3 μB, but the structure was found with 1.", "At the highest top in cell 2, the program questions the state or energy in HSE06 and DD-PBE0 (changed_orbitals).", "In cell 2 the single points put the barrier far from the search's own, so an electronic state probably differs."]}, "run_times": ["further relaxations at one charge, in r²SCAN at the searches' cutoff, in our DFT code, 2 runs (111 atoms): 223 to 275 s each on one H100.", "a stretch of the search for hops, in r²SCAN at the searches' cutoff, in our DFT code, 3 runs (111 atoms): 1,337 to 2,500 s each on one H100.", "bands that could complete a lower chain, in r²SCAN at the searches' cutoff, in our DFT code, 2 runs (111 atoms): 60 to 244 s each on one H100.", "single points in r²SCAN, with the search for lower states, in our DFT code, 7 runs (110 to 111 atoms): 132 to 942 s each on 8 vCPUs (AMD EPYC 9755).", "single points in r²SCAN, then r²SCAN+rVV10, then PBEsol, with the search for lower states, in our DFT code, 6 runs (111 atoms): 190 to 589 s each on 8 vCPUs (AMD EPYC 9755).", "single points in HSE06, then DD-PBE0, with the search for lower states, in our DFT code, 6 runs (111 atoms): 39 to 63 s each on one H100.", "relaxations of the film with the guest taken out, in r²SCAN at the searches' cutoff, in our DFT code, 2 runs (110 atoms): 186 to 228 s each on 4 vCPUs (AMD EPYC 9755).", "searches for saddles and their ends with a learned potential, and not DFT, 2 runs (111 atoms): 512 to 616 s each on one shared H100.", "saddles from proposed paths, in r²SCAN at the searches' cutoff, in our DFT code (111 atoms): 688 s on one H100."]}